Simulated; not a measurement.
{"formula": "CaSc2Ni9", "space_group": "R-3m", "property": "orbital make-up of the electronic states", "method": {"name": "r²SCAN, with Löwdin's projections of the states", "program": "our DFT code", "known_error": "In our tests on 61 crystals, our DFT code and VASP agreed within 0.05 eV on a centre and 1 point on a share nine times in ten, but another choice of orbitals often changes a share by 10 to 60% of itself, and typically moves a centre by 0.1 eV, or by 0.3 for an early metal's d and 0.7 for a metal's p."}, "notes": ["Our DFT code projects the states on free atoms' orbitals, made orthogonal by Löwdin's method, and our own script averages over energy, so counts and shares are approximate.", "A shell's centre is the mean energy of the middle 80% of its filled states, over all its element's atoms, and its marks are the means around their 10% and 90% points. Its count includes its share of the bonds, so a formally empty shell has one too.", "Energies are from the Fermi level, and states are counted down to −12 eV, or −17 for Sc 3d. A shell may have gaps between its marks, so its centre is a mean and needn't be a level. Weight in a distant band can pull a mark far out, and the centre too.", "Densities of states are of both spins, and are converged to about 5%, except beside narrow peaks and in dips. Those at the Fermi level are averaged over about 0.1 eV, so beside a steep edge they take in its tail.", "The rest of the states lies in shells that aren't named, such as most elements' outer s, or in no orbital, as between the atoms. Most metals' empty p shells aren't projected on, so their neighbours' counts and shares take in part of that weight.", "The empty d shell of Ca is projected on for the shares, and not for the counts.", "The d shells of Ca and Sc are wide enough to take in part of the neighbours' states, so their weight in the filled states and at the Fermi level can be too high."], "caution": "The crystal's structure or ground state is in some doubt; see the notes after the results.", "values": {"filled_shells": {"Sc 3d": {"electrons_per_atom": 1.9, "centre_eV": -2.41, "lower_mark_eV": -4.4, "upper_mark_eV": -0.7}, "Ni 3d": {"electrons_per_atom": 8.9, "centre_eV": -2.03, "lower_mark_eV": -3.5, "upper_mark_eV": -0.6}}, "states_at_the_fermi_level_per_eV_per_atom": 0.71, "mean_states_per_eV_per_atom_in_ranges_from_the_fermi_level": {"−1.5 to 0 eV": 1.74, "−0.3 to 0 eV": 0.72, "0 to 0.3 eV": 0.82, "0 to 1.5 eV": 0.72}, "shares_at_the_fermi_level_percent": {"Ni 3d": 72, "Sc 3d": 9, "Ca 3d": 2, "the rest": 17}, "states_at_the_fermi_level_per_eV_per_atom_of_its_element": {"Ca 3d": 0.21, "Sc 3d": 0.37, "Ni 3d": 0.69}}, "structure": {"cell": {"a": 4.847, "c": 23.497}, "sites": [["Ca", "3a", 0, 0, 0], ["Sc", "6c", 0, 0, 0.1403], ["Ni", "3b", 0, 0, 0.5], ["Ni", "6c", 0, 0, 0.3332], ["Ni", "18h", 0.165, 0.835, 0.249]], "relaxed_in": "r²SCAN", "starting_structure": "a calculated one from the Open Quantum Materials Database"}, "ground_state": {"method": "r²SCAN", "program": "our DFT code", "energy_above_hull_meV_per_atom": 0, "magnetic_order": "ferromagnetic"}, "notes_on_the_results": {"notes": ["Within 1.5 eV of the Fermi level the density of states, per eV and atom and averaged over about 0.1 eV, is highest (2.67) at −1.00 eV. Within 1.5 eV of the Fermi level it is lowest (0.49) at +0.50 eV.", "The remaining notes are on the crystal's structure and ground state.", "DFT often gives a metal weak moments that the real one lacks, so this one's may not be real."]}, "run_times": {"this_property": ["Our DFT code, r²SCAN single point with density of states, 2 runs (12 atoms, 9×9×9 k-mesh, 16×16×16 k-mesh for the density of states, spin-polarised): 1.7 to 2.0 min each on 16 vCPUs (AMD EPYC).", "Of these, the runs added for the analysis of the shells (methods run: r²SCAN) used 33 vCPU-minutes.", "Of these, the runs added for the analysis of the Fermi level (methods run: r²SCAN) used 27 vCPU-minutes.", "A calculation may also rest on runs that weren't added for it."]}}